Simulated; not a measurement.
{"formula": "HfP2O6F2", "space_group": "P-3m1", "property": "large polarons", "method": {"name": "r²SCAN+rVV10, by Fröhlich's model and Feynman's solution of it, from the band masses, the Born charges and the vibrations at Γ, with the response to a field in r²SCAN", "program": "dft", "known_error": "In our tests on six simple semiconductors and halides, the electrons' coupling lay within 20% of the value that follows from measurements in five (listed by Devreese, arXiv:cond-mat/0004497) and was half of it in CuCl (whose measured phonon we took from memory), and holes, edges of d or f bands and compounds of Pb, Bi or Po weren't tested."}, "notes": ["Spin–orbit coupling is left out. Where an edge is made of the levels of Hf, other than s levels, it can change that carrier's mass severalfold, and the other values change with the mass.", "Masses are in electron masses, at the polar phonons' energy from each band edge, and α is the Fröhlich coupling. The model leaves out short-range forces, which can trap a carrier whatever its α.", "The remaining notes are on the crystal's structure and ground state.", "The gap in r²SCAN+rVV10 is typically 20 to 30% too narrow, by our tests."], "caution": "Some of these results are doubtful; see the notes after them.", "values": {"electron_frohlich_coupling": 3.54, "electron_polaron_binding_meV": 264, "electron_polaron_mass_m_e": 2.9, "hole_frohlich_coupling": 5.5, "hole_polaron_binding_meV": null, "hole_polaron_mass_m_e": null, "mean_longitudinal_polar_phonon_meV": 71}, "structure": {"cell": {"a": 5.431, "c": 5.721}, "sites": [["Hf", "1a", 0, 0, 0], ["P", "2d", "1/3", "2/3", 0.275], ["O", "6i", 0.1788, 0.8212, 0.2051], ["F", "2d", "1/3", "2/3", 0.5456]], "relaxed_in": "r²SCAN+rVV10", "starting_structure": "a calculated one from the Open Quantum Materials Database"}, "ground_state": {"method": "r²SCAN+rVV10", "program": "dft", "energy_above_hull_meV_per_atom": 0, "magnetic_order": "none"}, "notes_on_the_results": {"notes": ["ε∞ is 2.64 and ε₀ is 6.70, and 1/ε∞ − 1/ε₀, as a mean over directions, is 0.227. The longitudinal polar modes that screen most lie between 35 and 160 meV. One mean stands for them only roughly.", "Electrons, at Γ: the conductivity mass is 0.98, and α uses ⟨√m⟩² = 1.2. Summed over the polar modes, α is 3.54, and with a mean phonon of 71 meV the length √(ħ/2mω) is 6.8 Å. The polaron is bound by 264 meV, and its mass is 2.9. With the band's anisotropy, the coupling is taken to add to the polaron's mass as α = 4.37 would in a round band. By direction and band, the masses run from about 0.69 to 5.3 or more, so one mass stands for them only roughly.", "Holes, at Γ: the conductivity mass is 2.3, and α uses ⟨√m⟩² = 2.8. Summed over the polar modes, α is 5.50, and with a mean phonon of 71 meV the length √(ħ/2mω) is 4.4 Å. The polaron is bound by 431 meV, and its mass is 34. With the band's anisotropy, the coupling is taken to add to the polaron's mass as α = 7.01 would in a round band. By direction and band, the masses run from about 1.6 to 16 or more, so one mass stands for them only roughly. The polaron's binding and mass count as no value, since so strongly coupled a carrier may well trap itself and hop, which a large polaron's model doesn't describe.", "The lowest vibration at Γ, at 8 cm⁻¹, is too near zero to tell whether the crystal would distort."]}, "run_times": {"this_property": ["r²SCAN+rVV10 finite-difference Γ-point phonons with their ground state (11 atoms, 72 k-points): 35 s on 16 vCPUs (Intel Xeon).", "r²SCAN DFPT permittivity and Born charges with their ground state (11 atoms, 72 k-points, further k-points of its own for the field's response): 7 s on 16 vCPUs (AMD EPYC).", "r²SCAN+rVV10 single point with band energies (11 atoms, 72 k-points, bands at 56 k-points): 14 s on 4 vCPUs (Intel Xeon).", "Together these used 12 vCPU-minutes."]}}